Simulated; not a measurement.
{"formula": "Sr4P2Te", "space_group": "Fd-3m", "property": "lattice thermal conductivity", "of": {"temperature_K": 600}, "method": {"name": "the phonons' Boltzmann equation with three-phonon, four-phonon and isotope scattering, and wave-like tunnelling between branches, on forces from r²SCAN+rVV10", "program": "The DFT code, phono3py 4.13 and FourPhonon 1.3, with our own scripts for the force constants", "known_error": "In our tests near 300 K, some in PBEsol, crystals that were too anharmonic for this method or had imaginary modes came out at 0.3 to 4 times the measured value."}, "notes": ["The crystal is taken as perfectly ordered, and any mixing of its elements on one kind of site, as in a solid solution, would usually lower the conductivity, and greatly if their masses differ widely.", "Wavevectors q are in the reciprocal axes of the conventional cell.", "The values leave out spin–orbit coupling.", "The remaining notes are on the crystal's structure and ground state.", "The gap in r²SCAN+rVV10 is typically 20 to 30% too narrow, by our tests."], "caution": "Some of these results are doubtful; see the notes after them.", "structure": {"origin_choice": 2, "cell": {"a": 13.007}, "sites": [["Sr", "32e", 0.2322, 0.2322, 0.2322], ["P", "16c", 0, 0, 0], ["Te", "8b", 0.375, 0.375, 0.375]], "relaxed_in": "r²SCAN+rVV10", "starting_structure": "a calculated one from the Alexandria database"}, "values": {"conductivity_W_per_m_K": null}, "ground_state": {"method": "r²SCAN+rVV10", "program": "dft", "energy_above_hull_meV_per_atom": 77, "magnetic_order": "none"}, "notes_on_the_results": {"notes": ["The conductivity isn't settled, since in displacements as large as thermal motion's at 600 K the cubic forces are 30.0% of the harmonic ones, and we trust force constants of the lattice at rest only up to 30%. Its phonons' widths are on average 4.3% of their frequencies. The fitted force constants give no imaginary phonon.", "The solution itself came to 1.08 W/(m K), as a mean over directions. That and the figures below may be far off, and count as no values. In our tests, crystals that were too anharmonic mostly came out at 0.4 to 0.9 times their measured conductivities, but CuI at 4 times. The force constants were fitted to the forces in 44 randomly displaced supercells, with Born charges found by perturbation theory with r²SCAN.", "The heat capacity is 1.04 MJ/(m³ K). In displacements as large as classical thermal motion's, the cubic forces are 30% of the harmonic ones. The strongest bonds set that figure, which says little of a loosely held atom. Over all the modes, most of which carry little heat, the phonons' widths are on average 4.3% of their frequencies. Four-phonon collisions make 10% of the scattering of those that carry the heat.", "Half of the heat is carried by phonons below 30 cm⁻¹, and nine tenths below 92, in a spectrum that reaches 279. Half is carried by free paths of over 14 nm, in modes that hold 1.6% of the heat capacity. Half is carried by phonons that are faster than 1.8 km/s, and half by those that live longer than 6.9 ps. These medians follow whichever modes still carry the heat, so more scattering can raise them.", "By frequency, in steps of 20 cm⁻¹ from zero, the shares of the heat are 32, 31, 9, 12, 7 and 4%, with 4% above 120. By branch, counted from the lowest at each wavevector, the first 6 carry 17, 24, 24, 1, 4 and 2%, and the other 36 together 27%.", "These are the 8 modes with the largest shares of the heat on this mesh of 729 wavevectors, each with its number of equivalent wavevectors, its frequency, speed and lifetime, and their joint share: branch 3 at q = (1/9, 1/9, 1/9), ×8, 19 cm⁻¹, 3.8 km/s, 37 ps, 9.2%; branch 3 at q = (1/3, 1/9, 1/9), ×24, 33 cm⁻¹, 3.3 km/s, 9.4 ps, 3.9%; branch 3 at q = (2/9, 0, 0), ×6, 19 cm⁻¹, 3.2 km/s, 25 ps, 3.3%; branch 3 at q = (2/9, 2/9, 0), ×12, 29 cm⁻¹, 3.4 km/s, 13 ps, 3.0%; branch 1 at q = (1/3, 1/9, 1/9), ×24, 14 cm⁻¹, 2.1 km/s, 18 ps, 2.8%; branch 2 at q = (2/9, 2/9, 0), ×12, 16 cm⁻¹, 1.9 km/s, 37 ps, 2.7%; branch 2 at q = (1/3, 1/3, 1/9), ×24, 22 cm⁻¹, 2.1 km/s, 15 ps, 2.2%; branch 1 at q = (2/9, 0, 0), ×6, 11 cm⁻¹, 1.8 km/s, 54 ps, 2.2%. The modes nearest Γ also stand for the longer waves that the mesh misses, so their shares, and those of the lowest frequencies, depend on the mesh.", "It would be 10% higher without four-phonon scattering, the same with one isotope of each element, and 3% lower by relaxation times, which treat every collision as resisting the flow. Tunnelling between modes gives 20% of it, or 0.21 W/(m K), which is left out of the shares of the heat above. Our own correction for the longest sound waves, which phono3py's mesh samples poorly, gives 8% of the conductivity. In grains of 100 nm, whose walls scatter every phonon, it is 0.88 W/(m K), or 81% as much. That includes 0.21 W/(m K) of tunnelling, which was calculated again with the walls' scattering added to the modes' widths. Of the heat in those grains, tunnelling aside, half is carried below 36 cm⁻¹ and nine tenths below 103, and the lowest three branches carry 57%. Tunnelling isn't calculated again for the mean values without four-phonon scattering and with one isotope of each element, but is held at 0.21 W/(m K).", "By the fitted force constants, the lowest optical mode at Γ is 55 cm⁻¹, with 50% of its kinetic energy on Sr and 44% on Te; and the lowest mode of the waves that double the cell, at L, is 23 cm⁻¹, moving the atoms mostly across the wavevector, with 68% of its kinetic energy on Sr, 20% on Te and 12% on P. Under 40 cm⁻¹ the fit can be off by tens of cm⁻¹, and can hide a weak instability. A mode can be low because its atoms are heavy, so these shares needn't show which atom is held most loosely.", "At 600 K its phonons are strongly damped. Heat then also shifts their frequencies, which is left out, and can change the value by a third or more.", "A separate calculation of its harmonic spectrum, by frozen waves, found no imaginary mode at its own wavevectors.", "The remaining notes are on the crystal's structure and ground state.", "The crystal's relaxation began in space group I4_1/amd with 14 atoms in the primitive cell, and ended within 0.03 Å of the higher symmetry of space group Fd-3m."]}, "run_times": {"this_property": ["Drawing of randomly displaced supercells: 1 s on 4 vCPUs (AMD EPYC).", "r²SCAN+rVV10 single point, 48 runs: from 10 s (56 atoms, 2 k-points) to 40 s (70 atoms, 9 k-points) on 16 vCPUs, summing to 14 min.", "r²SCAN DFPT permittivity and Born charges with their ground state (14 atoms, 3×3×3 k-mesh, 4×4×4 k-mesh for the field's response in a reduced basis): 2.3 min on 16 vCPUs (AMD EPYC).", "phono3py and FourPhonon, phonon Boltzmann transport with three-phonon scattering and randomly sampled four-phonon processes, after a fit of force constants to given forces (14 atoms, 729 three-phonon q-points): 80 s on 16 vCPUs (Intel Xeon).", "Together these used 4.7 vCPU-hours."]}}